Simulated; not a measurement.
{"material": "amorphous Zr₀.₆Si₀.₄O₁.₂₂N₀.₅₂ on 4H-SiC", "family": "amorphous insulators on GaN and silicon carbide", "design": {"channel": "4H-SiC", "host": "Zr", "guest": "Si", "share": 0.4, "nitrogen": 0.3}, "what": "one cell of amorphous Zr₀.₆Si₀.₄O₁.₂₂N₀.₅₂", "formula": "Zr24N20O50Si16", "method": "Quenched from the melt with the learned potential PET-MAD, which also gave the vibrations, and relaxed with its cell in r²SCAN (our DFT code). The gap with vibrations is from one snapshot, so its difference from the gap at rest is noisy. A gap is at Γ. It passes over one filled level for every 20 anions, and up to as many empty ones that are spread over fewer than ten atoms. The optical permittivity is from r²SCAN in VASP.", "check_against_measurements": {"summary": "Barriers for holes were compared with 18 photoemission values from three groups, mostly of simple oxides on GaN. A change of insulator within one group's values was 0.63 eV off, against 1.03 eV for predicting no change, but among the metal oxides alone it was hardly better than predicting no change. Barriers for electrons failed the same check (1.6 eV off, no better than no change), and oxynitrides, the interface's own dipole and the other properties are unchecked.", "properties": {"barrier for holes": {"bar": "missed, with an error in a change of 0.63 eV, where 0.5 was allowed and predicting no change gives 1.03", "least_change_taken_as_resolved": "0.65 eV"}}, "failed": {"barrier for electrons": "an error in a change of 1.63 eV, against a bar of 0.50 and 1.60 for predicting no change"}}, "known_limit": "Against 12 measured cases on GaN and SiC, ten of this method's conduction edges were within about 0.8 eV, as often high as low. MgO's was about 3 eV too low, and that of an oxide of Al and Ti 1.5 eV too high. So a change in the barrier for electrons between insulators was no better than predicting none.", "caveats": ["By our own rule, a cell is partly crystallised if its cations' strongest Bragg peak is over half a perfect crystal's. Glassy ones have 0.15 to 0.4 of it, and some lie between.", "The hybrid's gaps of these glasses can miss those of real films by about 2 eV either way. Silica's is 9.9 eV against a measured 8.9 (Afanas'ev and Stesmans, 2000), and MgO's barriers on GaN are 2.3 eV for holes and 0.1 for electrons, against a measured 1.2 and 2.8 (Supardan and colleagues, 2019)."], "quench_ps": 13.8, "partly_crystallised": false, "density_g_cm3": 4.19, "optical_permittivity_zz": 4.206, "gap_ev": {"r2scan": 3.437, "hse06": 4.346, "dielectric_dependent_pbe0": 5.003, "dielectric_dependent_pbe0_with_vibrations": 4.922}, "cations": {"Si": {"anions_around": 4.0, "median_bond_angstrom": 1.673}, "Zr": {"anions_around": 6.0, "median_bond_angstrom": 2.146}}, "largest_force_left_ev_angstrom": 0.03, "structure_from_learned_potential": {"lattice_angstrom": [[11.406, 0.0, 0.0], [0.0, 11.406, 0.0], [0.0, 0.0, 11.406]], "sites_fractional": [["O", 0.8016, 0.4356, 0.6361], ["Si", 0.4626, 0.6327, 0.1928], ["O", 0.1907, 0.0786, 0.6815], ["N", 0.8087, 0.3913, 0.1881], ["Si", 0.7166, 0.1145, 0.6899], ["O", 0.2763, 0.4502, 0.3469], ["Si", 0.7293, 0.2797, 0.2449], ["N", 0.3929, 0.0087, 0.8062], ["O", 0.3732, 0.2417, 0.3967], ["Zr", 0.3482, 0.7203, 0.6801], ["O", 0.028, 0.4541, 0.7928], ["Zr", 0.7403, 0.9965, 0.2983], ["O", 0.3973, 0.6005, 0.5371], ["Zr", 0.2058, 0.9578, 0.8521], ["O", 0.9737, 0.6571, 0.3571], ["O", 0.1802, 0.6674, 0.4478], ["O", 0.6367, 0.2498, 0.1427], ["Zr", 0.725, 0.4961, 0.0555], ["Si", 0.8206, 0.9667, 0.0613], ["O", 0.4741, 0.2341, 0.7348], ["O", 0.1605, 0.3122, 0.4673], ["Si", 0.2566, 0.3035, 0.3495], ["Si", 0.5213, 0.9298, 0.8065], ["O", 0.5009, 0.4411, 0.7974], ["Zr", 0.208, 0.0633, 0.1584], ["O", 0.3761, 0.0731, 0.1427], ["N", 0.0269, 0.7798, 0.08], ["N", 0.5983, 0.7089, 0.4545], ["Si", 0.4505, 0.3691, 0.6814], ["Zr", 0.6073, 0.3081, 0.8799], ["O", 0.988, 0.2816, 0.6175], ["N", 0.7373, 0.2249, 0.784], ["Zr", 0.1681, 0.3332, 0.8336], ["N", 0.5174, 0.1691, 0.9464], ["O", 0.5644, 0.8758, 0.9271], ["Zr", 0.5351, 0.1902, 0.4558], ["O", 0.6827, 0.1683, 0.5641], ["Zr", 0.0196, 0.1009, 0.674], ["N", 0.8925, 0.9709, 0.1889], ["Zr", 0.9979, 0.2613, 0.2347], ["O", 0.5847, 0.0931, 0.3096], ["Zr", 0.2472, 0.4956, 0.5239], ["Zr", 0.6918, 0.4306, 0.5041], ["N", 0.5318, 0.3807, 0.5592], ["O", 0.4591, 0.7232, 0.0801], ["O", 0.4697, 0.0587, 0.5462], ["N", 0.2194, 0.8742, 0.1914], ["Zr", 0.2365, 0.8263, 0.3625], ["Zr", 0.6475, 0.8471, 0.5793], ["O", 0.2882, 0.2132, 0.8633], ["N", 0.0178, 0.216, 0.8374], ["O", 0.7774, 0.4131, 0.9095], ["O", 0.7602, 0.5611, 0.383], ["Zr", 0.041, 0.613, 0.7256], ["O", 0.9521, 0.7019, 0.8602], ["O", 0.2079, 0.6053, 0.6852], ["O", 0.5053, 0.8273, 0.7036], ["N", 0.2223, 0.9943, 0.432], ["O", 0.3053, 0.3893, 0.6696], ["O", 0.2046, 0.6398, 0.1209], ["N", 0.6761, 0.978, 0.1107], ["O", 0.2225, 0.8171, 0.9525], ["O", 0.0449, 0.8745, 0.3743], ["Si", 0.1756, 0.7774, 0.0839], ["O", 0.3996, 0.5187, 0.1324], ["O", 0.7216, 0.9465, 0.468], ["Si", 0.918, 0.7207, 0.0027], ["Zr", 0.6403, 0.7872, 0.0709], ["Zr", 0.9048, 0.5232, 0.2531], ["N", 0.8121, 0.8328, 0.9825], ["O", 0.0656, 0.0964, 0.2884], ["O", 0.9908, 0.7137, 0.59], ["O", 0.8419, 0.0383, 0.6977], ["O", 0.9402, 0.359, 0.3922], ["O", 0.0519, 0.4446, 0.2037], ["Si", 0.0417, 0.6422, 0.4793], ["Zr", 0.2208, 0.4655, 0.1456], ["Zr", 0.5428, 0.1048, 0.1162], ["Zr", 0.8643, 0.8869, 0.8047], ["O", 0.6632, 0.3174, 0.3678], ["N", 0.8611, 0.6188, 0.0989], ["O", 0.3919, 0.6541, 0.8311], ["O", 0.6298, 0.0023, 0.7339], ["N", 0.1309, 0.0564, 0.9937], ["N", 0.3781, 0.8223, 0.4982], ["O", 0.5666, 0.4273, 0.0102], ["O", 0.7711, 0.7995, 0.6885], ["N", 0.609, 0.6203, 0.2107], ["Si", 0.414, 0.1515, 0.8428], ["Si", 0.0254, 0.3606, 0.505], ["Si", 0.0776, 0.0132, 0.4042], ["Zr", 0.3203, 0.9844, 0.5828], ["N", 0.7521, 0.795, 0.2699], ["O", 0.9762, 0.2216, 0.0711], ["O", 0.0299, 0.9424, 0.782], ["O", 0.3974, 0.6836, 0.3125], ["N", 0.1974, 0.2668, 0.2195], ["O", 0.6402, 0.6386, 0.9599], ["Si", 0.6826, 0.6758, 0.3307], ["Si", 0.4507, 0.7049, 0.4477], ["N", 0.0573, 0.503, 0.541], ["O", 0.996, 0.0638, 0.5053], ["Si", 0.0052, 0.1328, 0.9639], ["Zr", 0.4768, 0.5737, 0.9524], ["Zr", 0.8714, 0.3437, 0.7731], ["Zr", 0.9391, 0.8103, 0.239], ["O", 0.2054, 0.4163, 0.9771], ["O", 0.8204, 0.1738, 0.2781], ["O", 0.8826, 0.046, 0.9543], ["O", 0.2435, 0.8531, 0.6996]]}, "structure_after_r2scan": {"lattice_angstrom": [[11.236, 0.053, 0.056], [0.053, 11.683, 0.602], [0.056, 0.602, 11.26]], "sites_fractional": [["O", 0.7885, 0.4235, 0.6168], ["Si", 0.4603, 0.6377, 0.2184], ["O", 0.195, 0.0819, 0.6737], ["N", 0.7972, 0.4015, 0.1728], ["Si", 0.7071, 0.1342, 0.701], ["O", 0.2831, 0.4143, 0.3421], ["Si", 0.7231, 0.28, 0.22], ["N", 0.3821, 0.0144, 0.8116], ["O", 0.3602, 0.2047, 0.4155], ["Zr", 0.3416, 0.718, 0.696], ["O", 0.0147, 0.4621, 0.7848], ["Zr", 0.7518, 0.9976, 0.2934], ["O", 0.408, 0.6038, 0.5708], ["Zr", 0.2004, 0.955, 0.8549], ["O", 0.9933, 0.6402, 0.3437], ["O", 0.1903, 0.6633, 0.4643], ["O", 0.6437, 0.2449, 0.1071], ["Zr", 0.7436, 0.5106, 0.0238], ["Si", 0.8262, 0.9739, 0.0604], ["O", 0.4414, 0.2117, 0.6906], ["O", 0.1239, 0.2639, 0.4214], ["Si", 0.2533, 0.2739, 0.3438], ["Si", 0.5133, 0.9391, 0.8191], ["O", 0.5089, 0.3963, 0.7768], ["Zr", 0.2054, 0.0626, 0.1557], ["O", 0.3768, 0.0439, 0.1496], ["N", 0.0299, 0.7839, 0.0826], ["N", 0.6092, 0.7233, 0.4678], ["Si", 0.446, 0.3529, 0.6619], ["Zr", 0.6112, 0.3119, 0.9032], ["O", 0.9812, 0.2818, 0.6069], ["N", 0.7286, 0.2334, 0.7945], ["Zr", 0.1723, 0.3555, 0.8242], ["N", 0.5033, 0.1727, 0.9353], ["O", 0.5517, 0.8887, 0.9493], ["Zr", 0.5357, 0.1731, 0.4426], ["O", 0.6712, 0.1975, 0.5683], ["Zr", 0.0228, 0.1107, 0.6721], ["N", 0.904, 0.9748, 0.1864], ["Zr", 0.0037, 0.2569, 0.2362], ["O", 0.5834, 0.0929, 0.2973], ["Zr", 0.2888, 0.4949, 0.4947], ["Zr", 0.6837, 0.4018, 0.4865], ["N", 0.5047, 0.3901, 0.5241], ["O", 0.4469, 0.7329, 0.1002], ["O", 0.5018, 0.0225, 0.5418], ["N", 0.2066, 0.8576, 0.2059], ["Zr", 0.2392, 0.8279, 0.3826], ["Zr", 0.624, 0.869, 0.5741], ["O", 0.2817, 0.2266, 0.8557], ["N", 0.0246, 0.2272, 0.8298], ["O", 0.7864, 0.4221, 0.8913], ["O", 0.7574, 0.5534, 0.3841], ["Zr", 0.0233, 0.6279, 0.7436], ["O", 0.941, 0.7245, 0.863], ["O", 0.1914, 0.6254, 0.7247], ["O", 0.4956, 0.8412, 0.7255], ["N", 0.2267, 0.99, 0.4399], ["O", 0.2991, 0.3952, 0.6589], ["O", 0.2078, 0.6314, 0.1242], ["N", 0.6804, 0.9818, 0.1144], ["O", 0.2364, 0.815, 0.9615], ["O", 0.0466, 0.8722, 0.4004], ["Si", 0.1794, 0.7702, 0.0933], ["O", 0.4109, 0.5237, 0.1607], ["O", 0.7253, 0.9649, 0.4678], ["Si", 0.9175, 0.7364, 0.0081], ["Zr", 0.6405, 0.7964, 0.0889], ["Zr", 0.8997, 0.5179, 0.2509], ["N", 0.8123, 0.8486, 0.9894], ["O", 0.0669, 0.0873, 0.2885], ["O", 0.976, 0.6609, 0.5767], ["O", 0.836, 0.0645, 0.6969], ["O", 0.9205, 0.362, 0.3857], ["O", 0.0537, 0.4337, 0.2001], ["Si", 0.0544, 0.61, 0.473], ["Zr", 0.2249, 0.4573, 0.1408], ["Zr", 0.5382, 0.0967, 0.107], ["Zr", 0.8463, 0.9055, 0.8011], ["O", 0.6451, 0.3042, 0.3404], ["N", 0.8656, 0.6185, 0.0914], ["O", 0.406, 0.6252, 0.8338], ["O", 0.6279, 0.0175, 0.7542], ["N", 0.1338, 0.0538, 0.9906], ["N", 0.3878, 0.8195, 0.5111], ["O", 0.5719, 0.4537, 0.0017], ["O", 0.7573, 0.8253, 0.6905], ["N", 0.6062, 0.6554, 0.2328], ["Si", 0.402, 0.1563, 0.8284], ["Si", 0.0275, 0.3498, 0.4832], ["Si", 0.0792, 0.0086, 0.4165], ["Zr", 0.3279, 0.9872, 0.5907], ["N", 0.7769, 0.7965, 0.2845], ["O", 0.9931, 0.2203, 0.0719], ["O", 0.0223, 0.951, 0.7839], ["O", 0.3948, 0.6609, 0.3471], ["N", 0.214, 0.2534, 0.2035], ["O", 0.644, 0.6656, 0.9746], ["Si", 0.6939, 0.6845, 0.3484], ["Si", 0.462, 0.7043, 0.4703], ["N", 0.0984, 0.4715, 0.5052], ["O", 0.9941, 0.059, 0.5115], ["Si", 0.011, 0.1408, 0.9615], ["Zr", 0.4781, 0.6006, 0.9839], ["Zr", 0.8707, 0.3439, 0.7595], ["Zr", 0.964, 0.8184, 0.2502], ["O", 0.2113, 0.4263, 0.9707], ["O", 0.8206, 0.1784, 0.2644], ["O", 0.8842, 0.0637, 0.9536], ["O", 0.2447, 0.8605, 0.7041]]}, "run_times": ["r²SCAN and HSE06 on the channel's crystal in our DFT code (8 atoms): 8 s on 16 vCPUs (Intel Xeon).", "melt, quench and vibrations of the glass with PET-MAD, 6 runs (110 atoms): 3,071 to 3,466 s each on 4 vCPUs (AMD EPYC).", "r²SCAN relaxation of the glass in our DFT code, 6 runs (110 atoms): 198 to 617 s each on 16 vCPUs (AMD EPYC, Intel Xeon).", "levels of the glass in our DFT code, once with HSE06 and twice with dielectric-dependent PBE0, 6 runs (110 atoms): 205 to 353 s each on 16 vCPUs (AMD EPYC, Intel Xeon).", "melt and quench of the insulator on the channel with PET-MAD, 10 runs (288 atoms): 1,504 to 2,338 s each on 16 vCPUs (AMD EPYC).", "r²SCAN relaxation of the stack in our DFT code, 10 runs (384 atoms): 191 to 587 s each on 16 vCPUs (AMD EPYC)."]}